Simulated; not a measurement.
{"formula": "Y5CoTe4", "space_group": "I4/m", "property": "relaxed structure and formation energy", "method": {"name": "r²SCAN+rVV10", "program": "dft", "known_error": "On compounds with a large volume per atom in our tests, it missed measured formation enthalpies by 0.06 eV per atom and volumes by 1.7% on average. Its competing phases and elements may have used any of our builds. Put on one zero, their energies agreed within 0.13 meV per atom in nine of ten, but about one magnetic run in fifty ended in another state."}, "notes": ["A learned potential took the relaxation's first steps, and DFT finished it. No distortion of lower symmetry was looked for, except any that an order of spins or orbitals brings, so the crystal may be unstable against one.", "The values with spin–orbit coupling rest on a further run, with no atom moved and the spins started along c. All the others leave it out.", "The hull is built from a list of measured and predicted phases of these elements, in the same method. Most of those were relaxed by a learned potential and then loosely by DFT, which in a few left the potential's cell as it was.", "In our tests the cohesive energies of 22 transition metals missed by 0.4 eV per atom on average, and a compound carries its elements' errors in proportion.", "A label such as Y1 counts that element's sites, in the structure's order.", "Our list of phases has no other structure of this formula, so none was compared.", "Its gap is called direct or indirect in the zone of the magnetic cell, which is twice as large as the crystal's primitive cell and folds its bands.", "r²SCAN+rVV10 can choose the wrong magnetic order, or give one to a crystal that really has none."], "caution": "Some of these results are doubtful; see the notes after them.", "values": {"formation_energy_eV_per_atom": -1.285, "energy_above_hull_meV_per_atom": 41, "cohesive_energy_eV_per_atom": 4.96, "band_gap_eV": 0.24, "gap_is_direct": false, "least_direct_gap_eV": 0.33, "density_g_per_cm3": 5.94, "volume_Å3_per_atom": 28.35, "magnetic_order": "antiferromagnetic", "kind_of_order_is_decided_in_this_method": true, "net_moment_μB_per_formula_unit": 0.0, "formation_energy_with_spin_orbit_eV_per_atom": -1.279, "band_gap_with_spin_orbit_eV": 0.24, "dimensions_of_bonding": 3, "is_polar": false, "nearest_neighbours_Å": {"Y–Co": 2.58, "Y–Te": 3.09}, "neighbours": {"Y1": "2 Co at 3.04 Å and 4 Te at 3.11 Å", "Y2": "1 Co at 2.58 Å, 5 Te at 3.09 to 3.41 Å and 2 Y at 3.65 Å", "Co": "6 Y (4 at 2.58 and 2 at 3.04 Å) [octahedron, uneven bonds]", "Te": "6 Y at 3.09 to 3.41 Å"}, "lowest_mixture_of_other_formulas": [{"formula": "Y6CoTe5", "space_group": "C2/m", "share_of_atoms": 0.918, "formation_energy_eV_per_atom": -1.377, "structure_is_by_analogy": true}, {"formula": "Y5Co2Te2", "space_group": "Cmcm", "share_of_atoms": 0.053, "formation_energy_eV_per_atom": -0.788, "structure_is_from": "the Materials Project"}, {"formula": "Y2Co2Te", "space_group": "P6_3/mmc", "share_of_atoms": 0.029, "formation_energy_eV_per_atom": -0.732, "structure_is_by_analogy": true}], "energy_above_that_mixture_meV_per_atom": 41}, "structure": {"cell": {"a": 9.651, "c": 6.088}, "sites": [["Y", "2a", 0, 0, 0], ["Y", "8h", 0.2475, 0.4113, 0], ["Co", "2b", 0, 0, 0.5], ["Te", "8h", 0.0902, 0.6911, 0]], "relaxed_in": "r²SCAN+rVV10", "before_relaxation": {"source": "a calculated one from the Alexandria database", "space_group": "I4/m", "cell": {"a": 9.679, "c": 6.115}, "sites": [["Y", "2a", 0, 0, 0], ["Y", "8h", 0.2479, 0.4097, 0], ["Co", "2b", 0, 0, 0.5], ["Te", "8h", 0.0889, 0.6899, 0]]}}, "notes_on_the_results": {"notes": ["Through its 4 Te, Y1 shares edges with 4 Y, and corners with 12 Y (Y–Te–Y 80 to 167°). Through its 5 Te, Y2 shares edges with 8 Y, and corners with 9 Y (Y–Te–Y 71 to 174°). That count leaves out Co.", "The formation energy is relative to hcp Y (ferromagnetic in r²SCAN+rVV10, unlike the real metal; the moments lower that metal by about 40 meV per Y atom), ferromagnetic fcc Co (lower in r²SCAN+rVV10 than its usual form) and trigonal Te.", "Spin–orbit coupling changes the gap by at most a third, and on average narrows the direct gaps by under a third of the least one, so the bands are taken not to be inverted by it. Its band edges weren't searched for again with spin–orbit coupling, so its gap with that may be too wide.", "Calculated moments can open a gap as narrow as this crystal's in one that is really a metal, as r²SCAN's do in TaSe₂, though a real gap may also be wider."]}, "run_times": {"relaxation_and_ground_state": ["The learned potential PET-OMat, first guess at the structure, which DFT may not use (10 atoms): 11 s on 4 vCPUs (AMD EPYC).", "r²SCAN+rVV10 single point, 5 runs (10 atoms): from 9 s (81 k-points, light settings) to 21 s (96 k-points, spin-polarised, light settings) on 4 vCPUs (AMD EPYC), summing to 77 s.", "r²SCAN+rVV10 single point, 13 runs (spin-polarised): from 9 s (10 atoms, 192 k-points, light settings) to 54 s (20 atoms, 75 k-points) on 16 vCPUs (AMD EPYC), summing to 5.3 min.", "r²SCAN+rVV10 relaxation, 2 runs (spin-polarised, 5 steps): 23 s (10 atoms, 160 k-points) and 71 s (20 atoms, 45 k-points) on 16 vCPUs (AMD EPYC).", "r²SCAN+rVV10 single point with band energies, 5 runs (20 atoms, spin-polarised): from 28 s (24 k-points, bands at 16 k-points) to 1.9 min (75 k-points, bands at 156 k-points) on 16 vCPUs (AMD EPYC), summing to 5.7 min.", "r²SCAN+rVV10+SOC single point with band energies (20 atoms, 24 k-points, bands at 16 k-points): 81 s on 16 vCPUs (AMD EPYC).", "Together these used 3.8 vCPU-hours."]}}